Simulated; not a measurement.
{"formula": "Ga3Al", "space_group": "Cmmm", "property": "electric field gradients and quadrupole couplings", "method": {"name": "r²SCAN", "program": "dft", "known_error": "In our tests on 74 crystals, 83 quadrupole couplings of various elements lay typically 10% from the measured ones, and within 25% four times in five, though small ones can be far off."}, "notes": ["The gradients are for atoms at rest. Vzz is the tensor's principal value of largest size. A coupling is the size of eQVzz/h, for the isotope's tabulated quadrupole moment Q (Stone, IAEA, INDC(NDS)-0833, 2021). A site's number counts its element's sites in the structure's order."], "caution": "Some of these results are doubtful; see the notes after them.", "structure": {"cell": {"a": 5.8, "b": 8.022, "c": 2.947}, "sites": [["Ga", "2a", 0, 0, 0], ["Ga", "4f", 0.25, 0.25, 0.5], ["Al", "2b", 0.5, 0, 0]], "relaxed_in": "r²SCAN", "starting_structure": "a calculated one from the Alexandria database"}, "values": {"sites": {"Ga1": {"Vzz_1e21_V_per_m2": -1.5, "asymmetry": 0.41, "isotope": "69Ga", "quadrupole_coupling_size_MHz": 6.2, "highest_NQR_line_MHz": 3.19}, "Ga2": {"Vzz_1e21_V_per_m2": -2.33, "asymmetry": 0.23, "isotope": "69Ga", "quadrupole_coupling_size_MHz": 9.62, "highest_NQR_line_MHz": 4.85}, "Al": {"Vzz_1e21_V_per_m2": -0.26, "asymmetry": 0.23, "Vzz_axis": "along c (towards a neighbouring Al)", "isotope": "27Al", "quadrupole_coupling_size_MHz": 0.923, "highest_NQR_line_MHz": 0.274}}}, "ground_state": {"method": "r²SCAN", "program": "dft", "energy_above_hull_meV_per_atom": 126, "magnetic_order": "none"}, "notes_on_the_results": {"notes": ["By Löwdin's projections, Al's p orbital along the axis of Vzz holds 0.61 electrons, and the two across it 0.59 each on average. These counts move charge from anions to cations, so they compare only between sites with like neighbours, and to about 0.03 electron. In our tests an imbalance of under 0.2 electron followed the gradient poorly.", "At Ga1 and Ga2, a coarser mesh of k-points may change the gradient by up to a quarter, or by 0.04 × 10²¹ V/m² where it is small."]}, "run_times": {"this_property": ["r²SCAN single point with electric field gradients, 2 runs (4 atoms): 11 s (5,488 k-points) and 22 s (14,440 k-points) on 16 vCPUs (AMD EPYC).", "r²SCAN single point (4 atoms, 2,970 k-points): 25 s on 4 vCPUs (AMD EPYC).", "Together these used 10 vCPU-minutes."]}}